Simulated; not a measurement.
{"series": "Crystals of M(diglyme)(hfac)3 (diglyme is COCCOCCOC; hfac is FC(F)(F)C(=O)C=C([O-])C(F)(F)F)", "what_changes": "the metal M, or the crystal's form", "about": "These values are gathered from the members' own records, and the series may have further members that aren't given here. A pair of members is compared in the methods that have both. The methods disagree on it if two put it in opposite orders, each by more than any stated margin, and it's otherwise too close to tell if one is within that margin. Signs are counted likewise. A percentage is null where the mean size is within the margin. Agreement between methods doesn't show that they're right.", "quantities": [{"quantity": "the static energy of sublimation, in kJ/mol", "methods_and_checks": ["Plane-wave PAW DFT in VASP 6.6.1, at 520 eV, without spin–orbit coupling. rev-vdW-DF2 relaxed the crystal, with its cell and in its starting symmetry unless a mode at Γ proved clearly unstable, and the free molecule. r²SCAN-D4, r²SCAN+rVV10 and, in all but the dearest crystals, PBE0-D4 are single points on those structures. The compound is taken to stay this crystal and to evaporate whole: melting, other crystal forms, the loss of a ligand and decomposition weren't calculated, so a value doesn't show that it can be sublimed. In a check against measurements, rev-vdW-DF2 met our marks for enthalpies and temperatures, but missed our mark for changes between like compounds. They're mostly halides, carbonyls, cyclopentadienyls and β-diketonates, with no amide or alkoxide. Some vibrations, single points and gases' shapes were redone after its first scores. On 69 measured crystals the enthalpy's mean error was 13% in rev-vdW-DF2, 13% in r²SCAN-D4, 19% in r²SCAN+rVV10 and 11% in PBE0-D4, with biases of +8%, +3%, +17% and +3%. Part of that is the measurements', as two of one compound differ by 13% on average, in the 39 that have several. In rev-vdW-DF2 the change between 92 like pairs was off by 14 kJ/mol (81% of its mean size), with the right sign in 40 of the 53 changes of 10 kJ/mol or more. On 29, the kelvins at which a measured pressure is reached were off by 8%, 12%, 8% and 12%, in that order of methods, and the pressures by a mean 1.0, 1.6, 1.0 and 1.7 powers of ten. For the 16 metal-organics, hypothetical packings included, log10 of the calculated pressure over the measured one averaged +1.2, +1.9, +0.1 and +2.4, and 9 M(acac)3's entropies of sublimation were 12 to 20% too high, which r²SCAN+rVV10's high enthalpies offset. Hypothetical packings were off by 24% in 25 enthalpies and 15% in 6 temperatures, in rev-vdW-DF2. The worst temperature, ZrBr4's, was off by -44%."], "members": [{"member": "Y(diglyme)(hfac)3 in Pna2_1, hypothetical, packed as its analogue in COD 7010813", "rev-vdW-DF2": 146.6, "r²SCAN-D4": 141.5, "r²SCAN+rVV10": 173.9, "PBE0-D4": 123.8}, {"member": "La(diglyme)(hfac)3 in P2_1/c, hypothetical, packed as its analogue in COD 2202603", "rev-vdW-DF2": 157.5, "r²SCAN-D4": 153.2, "r²SCAN+rVV10": 189.3, "PBE0-D4": 131.4}, {"member": "Pr(diglyme)(hfac)3 in P2_1/c, COD 2202603", "rev-vdW-DF2": 156.7, "r²SCAN-D4": 151.8, "r²SCAN+rVV10": 188.2, "PBE0-D4": 128.6}, {"member": "Sm(diglyme)(hfac)3 in P2_1/c, COD 7010811", "rev-vdW-DF2": 156.4, "r²SCAN-D4": 149.8, "r²SCAN+rVV10": 186.0, "PBE0-D4": 128.1}, {"member": "Eu(diglyme)(hfac)3 in P2_1/c, COD 7010816", "rev-vdW-DF2": 152.2, "r²SCAN-D4": 147.2, "r²SCAN+rVV10": 184.4, "PBE0-D4": 123.2}, {"member": "Tb(diglyme)(hfac)3 in Pna2_1, COD 7010813", "rev-vdW-DF2": 147.2, "r²SCAN-D4": 142.0, "r²SCAN+rVV10": 174.5, "PBE0-D4": 124.7}, {"member": "Lu(diglyme)(hfac)3 in Pna2_1, hypothetical, packed as its analogue in COD 7010813", "rev-vdW-DF2": 143.9, "r²SCAN-D4": 137.6, "r²SCAN+rVV10": 170.3, "PBE0-D4": 120.7}], "agreement": {"margin": 2.0, "all methods": {"on_each_member's_sign": {"agree": 7, "disagree": 0}, "on_each_pair's_order": {"agree": 14, "disagree": 0, "too_close_to_tell": 7}}, "r²SCAN-D4 against rev-vdW-DF2": {"on_each_member's_sign": {"agree": 7, "disagree": 0}, "on_each_pair's_order": {"agree": 17, "disagree": 0, "too_close_to_tell": 4}, "mean_difference": -5.34, "mean_absolute_difference_as_percent_of_the_mean_size": 3.5, "mean_absolute_difference_in_changes_between_members_as_percent_of_their_mean_size": 14.1}, "r²SCAN+rVV10 against rev-vdW-DF2": {"on_each_member's_sign": {"agree": 7, "disagree": 0}, "on_each_pair's_order": {"agree": 16, "disagree": 0, "too_close_to_tell": 5}, "mean_difference": 29.4, "mean_absolute_difference_as_percent_of_the_mean_size": 19.4, "mean_absolute_difference_in_changes_between_members_as_percent_of_their_mean_size": 43.6}, "PBE0-D4 against rev-vdW-DF2": {"on_each_member's_sign": {"agree": 7, "disagree": 0}, "on_each_pair's_order": {"agree": 15, "disagree": 0, "too_close_to_tell": 6}, "mean_difference": -25.7, "mean_absolute_difference_as_percent_of_the_mean_size": 17.0, "mean_absolute_difference_in_changes_between_members_as_percent_of_their_mean_size": 50.4}}}]}